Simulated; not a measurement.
{"formula": "MgGa2VO6", "space_group": "P1", "property": "Bader charges", "method": {"name": "r²SCAN+U (U = 1 eV on V), with Bader's analysis of the density", "program": "our DFT code", "known_error": "In our tests on over 100 crystals, our DFT code's and VASP's mean charges of an element differed by 0.01 e in the median, and by about 0.3 e at most, in perchlorates, where our DFT code's match a calculation with all the electrons."}, "notes": ["Sites are numbered by element in the order of the structure's list, and are given only where an element's atoms differ by 0.05 e or more.", "A Bader charge is not an oxidation state: in a salt it's usually smaller, and in an alloy it also counts how the atoms share the space.", "Our own script averages the atoms' charges, and gives any maximum of the density on a bond between two like atoms of a non-metal or metalloid to those atoms.", "The remaining notes are on the crystal's structure and ground state.", "r²SCAN+U can choose the wrong magnetic order, or give one to a crystal that really has none.", "A U can give moments to a compound with one d electron that really has none, as it does the metal SrVO₃, and VO₂, whose ions really pair."], "caution": "The crystal's structure or ground state is in some doubt; see the notes after the results.", "structure": {"cell": {"a": 4.941, "b": 5.034, "c": 5.33, "alpha": 62.17, "beta": 89.59, "gamma": 60.98}, "sites": [["Mg", "1a", 0, 0, 0], ["Ga", "1a", 0.2962, 0.4176, 0.8699], ["Ga", "1a", 0.7804, 0.4417, 0.359], ["V", "1a", 0.496, 0.0052, 0.4866], ["O", "1a", 0.1, 0.4988, 0.1861], ["O", "1a", 0.2354, 0.8952, 0.6829], ["O", "1a", 0.4109, 0.912, 0.1849], ["O", "1a", 0.5957, 0.2131, 0.6777], ["O", "1a", 0.6891, 0.2236, 0.1905], ["O", "1a", 0.8955, 0.5395, 0.6672]], "relaxed_in": "r²SCAN+U (U = 1 eV on V)", "starting_structure": "a calculated one from the Alexandria database"}, "values": {"mean_charges_e": {"Mg": 1.76, "Ga": 1.99, "V": 2.23, "O": -1.33}, "charges_of_unlike_sites_e": {"O1": -1.36, "O2": -1.24, "O3": -1.35, "O4": -1.34, "O5": -1.36, "O6": -1.31}, "mean_basin_volumes_Å3": {"Mg": 4.6, "Ga": 7.2, "V": 6.9, "O": 12.1}}, "ground_state": {"method": "r²SCAN+U", "program": "our DFT code", "energy_above_hull_meV_per_atom": 63, "magnetic_order": "ferromagnetic", "kind_of_order_is_decided_in_this_method": false}, "notes_on_the_results": {"notes": ["The remaining notes are on the crystal's structure and ground state.", "The magnetic order is undecided, since the lowest states are too close to rank with confidence.", "The gap depends on the order: in r²SCAN+U and on the same k-points, another state, with opposed spins and no net moment, has a gap that is 0.12 eV wider."]}, "run_times": {"this_property": ["Our DFT code, r²SCAN+U single point with Bader charges (10 atoms, 384 k-points, spin-polarised): 44 s on 16 vCPUs (AMD EPYC)."]}}